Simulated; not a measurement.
{"film": "amorphous In–Zn oxide (In:Zn = 5:1)", "defect": "one added Cl", "series": "Added Cl atoms in amorphous In–Zn oxide (In:Zn = 5:1), from site to site", "method": "Plane-wave PAW DFT in our DFT code, at the one k-point (¼, ¼, ¼) and at the film's own fixed lattice. r²SCAN found the structures, with the middle of a smooth cutoff at 330 eV in the searches and then at 540 eV. HSE06, DD-PBE0 and HISS are single points at those structures, at 510 eV. DD-PBE0 has 1/ε∞ = 0.244 of exact exchange, by the film's calculated ε∞, and HISS is a double range-separated hybrid. An even number of electrons was relaxed without spin, and then tested for a lower magnetic state in r²SCAN, but not in the hybrids. \"HSE06, relaxed\" is no single point, but has each structure converged again in HSE06. At each charge DFT relaxed starting structures about the site. Where a first round of those gave a form of the wanted sort, with an even number of electrons, a learned potential proposed more. The lowest form of that sort was taken, which needn't be the lowest in the cell. Where hops were searched, it then settled, step by step, into any lower minimum that it reaches with its charge kept, either over less than 0.2 eV or, if that minimum is no hop away, by a way no higher than its lowest hop. The film wasn't annealed about it. Only the ion Cl⁻ was searched, between the film's atoms or in the place of an O that it pushes out. The first starts lay within about 3.5 Å of the chosen O, and were followed wherever they relaxed to. A formation energy has the Fermi level at the same method's conduction edge, counts Cl from ½Cl₂ at rest, and has Kumagai and Oba's correction for a charge's images. The edges are from a 2×2×2 mesh through Γ. Electrons that spread over more than a quarter of the atoms are the band's, and give no value. Atoms' charges and spins, lengths and harmonic wavenumbers are r²SCAN's, the last with all but the defect's own atoms held. A free energy adds the ideal gases, those atoms' modes and an O₂'s spin states, less the chosen O's three modes for each O of the film that those atoms include or replace, and no other change in the film's vibrations or edges. To see whether the glass itself had relaxed, each of r²SCAN's forms was undone and relaxed, which can miss a gain. A form one hop away wasn't, and may include one. It's the end of a hop that was recorded, and others may end lower. In, Ga and Zn count as bonded to O, F or N within 2.65, 2.35 and 2.5 Å, and to Cl within 0.35 more. Two anions are bonded within 2.1 Å, or 2.3 with Cl. A metal's count of O leaves out an added O₂. Its bond to O is broken or made if it passes that length by 0.15 Å on both sides. Coordinates are in Å from the middle of the defect's anions, or from the O that has most of a lone hole, as are a form's distances to the chosen site and to other forms. The film's change leaves out any atom that is added or taken out, with its bonds.", "film's_making": "The film is modelled by 7 cubic, periodic and stoichiometric cells of 174 atoms, with no surface and no hydrogen of their own. A learned potential cooled each from a melt, at 30 K/ps from 1,900 to 700 K, at no pressure. Most compositions were cooled more slowly, but those like this one then tend to crystallise. 1 more of this film's cells was dropped for beginning to crystallise. r²SCAN relaxed the cells to zero pressure, though a cube keeps a shear stress of about 1 GPa, and aged them: it put a vacancy (neutral, and +2) or a proton at each O, or a hydride beside each metal atom, relaxed, undid that and relaxed again, and kept any form that was over 0.04 eV lower with no O–O or metal–metal bond. A wider search can still find lower ones. A sputtered or ALD film isn't made so, and its structure may differ.", "known_errors": "At 30 sites of ten such defects in three compositions, r²SCAN's search was repeated with up to twice the starts and other random shakes. Of their 55 forms, 51 kept their energy within 0.05 eV. The other four differed by 0.3 to 0.5 eV (20 to 35% of r²SCAN's mean gap), two each way, so a search can miss a lower form. In cells four times as large, relaxed again in r²SCAN at the lower cutoff and with no new search, 55 formation energies moved by 0.13 eV, and 39 levels by 0.12 (root mean squares; both about 9% of that gap). Those of charged added O, of two holes and of two trapped electrons moved by up to 0.5. At the same structures, 16 r²SCAN levels differed in VASP by 0.04 eV, and 47 formation energies by 0.08 (root mean squares; 3 and 6% of that gap).", "lab_check": "No energy or level of this defect in an amorphous film was compared with a measurement, so those and their trends with composition are unchecked. In crystals, the enthalpies of making ZnCl₂, GaCl₃ and InCl₃ from their metals' oxides and Cl₂, with O₂ given off, were compared with measured ones, at 298 K and with r²SCAN's harmonic modes. HSE06's were 0.06 eV off for each Cl (a root mean square; 25% of these small enthalpies), within our bar of 0.2 eV, r²SCAN's 28%, DD-PBE0's 24% and HISS's 9%. HSE06's changes between metals were off by 12% of the measured changes, within our bar of 50%. None has dispersion, which would lower these open crystals, so errors may cancel there. HSE06's gap of amorphous InGaZnO₄ is 21% under measured ones, and DD-PBE0's and HISS's are 8 to 9% over.", "cell": {"atoms": "In60 Zn12 O102", "side_Å": 13.24, "film's_density_g/cm³": 6.63}, "site": "cell 5, site 113, an O that was chosen at random, apart from its cell's others", "cell's_gap_eV": {"r²SCAN": 0.74, "HSE06": 1.79, "DD-PBE0": 2.41, "HISS": 2.68, "HSE06, relaxed": 1.85}, "calculated_static_permittivity_in_the_correction": 15.4, "charges": [{"charge": "−1", "starting_structures": "45", "it_is": "a chloride ion", "its_anions": [{"atom": "Cl", "its_metals_(and_how_many_O_each_has)": "In at 2.55 Å (4 O), In at 2.89 Å (5 O)", "Bader_charge_e": -0.7}], "from_the_chosen_site_Å": 1.4, "film's_change": {"furthest_move": "O by 1.70 Å", "move_over_0.5_Å": "7 O, 1 Zn and 3 In", "bonds_broken": "7 In–O and 2 Zn–O", "bonds_made": "6 In–O and 2 Zn–O"}, "atoms_within_3.5_Å_xyz": "Cl 0.00 0.00 0.00; In -1.20 -0.28 -2.24; O -0.16 2.49 1.35; In -1.87 2.19 0.18; Zn 1.61 -1.81 1.66; O 0.67 -1.18 -2.63; O 2.52 -0.06 1.57; O -2.71 -1.21 0.59; O -2.57 0.98 -1.29; In -1.91 -0.66 2.30; In 1.13 1.34 2.55; O -0.06 -1.97 2.53; O 2.25 -2.29 -0.14; In 3.24 -0.46 -0.49; O 2.86 1.67 -0.46; O -0.72 -3.34 -0.14; In 0.80 -2.95 -1.57; O -0.72 0.64 3.36", "its_own_atoms'_wavenumbers_cm⁻¹": [250, 192, 136], "formation_energy_eV": {"r²SCAN": -0.56, "HSE06": -0.57, "DD-PBE0": -0.86, "HISS": -1.55, "HSE06, relaxed": -0.6}, "of_which_the_images'_correction_in_r²SCAN_eV": 0.09, "to_add_for_a_free_energy_eV": {"against": "1 bar of Cl₂"}}], "note_on_the_runs": "A run of rough relaxations has up to four, with the time of all and the steps of the longest.", "run_times": ["rough r²SCAN relaxations of a search, in our DFT code, 14 runs (174 to 175 atoms): 92 to 3,199 s each on 4 vCPUs (AMD EPYC, Intel Xeon).", "relaxations with a learned potential, and not DFT (175 atoms): 8 s on one shared H100.", "r²SCAN relaxation and single point, in our DFT code, 3 runs (174 to 175 atoms): 210 to 247 s each on 8 vCPUs (AMD EPYC).", "single points in HSE06, DD-PBE0, HISS, with the search for lower states, in our DFT code (175 atoms): 60 s on one H100.", "HSE06 relaxation and single point, in our DFT code (175 atoms): 25 s on one H100.", "r²SCAN force constants by finite differences, in our DFT code, 2 runs (174 to 175 atoms): 273 to 396 s each on 8 vCPUs (AMD EPYC, Intel Xeon).", "the molecule Cl₂ in each method, with its modes, in our DFT code (2 atoms): 284 s on 8 vCPUs (AMD EPYC 9755).", "rough r²SCAN relaxations of a search, in our DFT code (174 atoms): 108 s on 8 vCPUs (AMD EPYC).", "single points in HSE06, DD-PBE0, HISS, with the search for lower states, in our DFT code (174 atoms): 54 s on one H200.", "HSE06 relaxation and single point, in our DFT code (174 atoms): 20 s on one H200.", "single points in r²SCAN, HSE06, DD-PBE0, HISS, with the search for lower states, in our DFT code (174 atoms): 153 s on one H200.", "single points in HSE06, with the search for lower states, in our DFT code (174 atoms): 43 s on one H200."]}